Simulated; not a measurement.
{"formula": "CsCa(N3)3·H2O", "space_group": "P-1", "property": "point defect", "of": {"defect": "N vacancy", "site": ["N", "2i", 0.0408, 0.8172, 0.4472]}, "method": {"name": "r²SCAN supercell at one k-point, searched from several starting structures in PBEsol, corrected for its size, and set against HSE06's band edges", "program": "VASP 6.6.1, with our DFT code for the band edges and the permittivity, and pydefect 0.10.1 for the correction", "known_error": "Seven anion vacancies' levels were 0.6 eV from measured ones on average; formation energies were 0.5 eV off for Schottky and Frenkel pairs, nearly all in halides, and a like calculation of neutral oxygen vacancies was 0.8 eV off."}, "notes": ["The remaining notes are on the crystal's structure and ground state.", "r²SCAN makes azides too stable beside N₂. So an azide can seem stable though the real one would release energy by giving off N₂.", "The gap in r²SCAN is typically 20 to 30% too narrow, by our tests."], "caution": "Some of these results are doubtful; see the notes after them.", "values": {"host_band_gap_eV": 5.41, "stable_charges": [1, 0, -1, -2], "transition_levels": [{"charges": "+1/0", "above_valence_band_eV": 3.49, "below_conduction_band_eV": 1.92}, {"charges": "0/-1", "above_valence_band_eV": 4.53, "below_conduction_band_eV": 0.88}, {"charges": "-1/-2", "above_valence_band_eV": 5.21, "below_conduction_band_eV": 0.19}], "formation_energy_with_fermi_level_at_valence_band_top_eV": {"+1": -2.92, "0": 0.57, "-1": 5.1, "-2": 10.31, "-3": 16.33}, "formation_energy_with_fermi_level_in_mid_gap_eV": -0.21, "growth_for_these_energies": {"chemical_potentials_from_elements_at_0_K_eV": {"N": 0.0}, "in_equilibrium_with": ["the phases into which the crystal would decompose, in its place", "solid CsN₃ from the Materials Project", "solid Cs(NH₃)NH₂ from the Materials Project"]}, "unpaired_electrons": {"+1": 0, "0": 1, "-1": 2, "-2": 1}, "capture_of_a_carrier": {"charge_before": 0, "captures": "hole", "zero_phonon_line_eV": 3.49, "relaxation_energy_eV": 1.48, "mean_phonon_energy_meV": 131, "huang_rhys_factor": null, "classical_barrier_to_nonradiative_capture_eV": 0.68, "emission_peak_if_radiative_eV": 2.01, "emission_width_at_300_K_eV": 1.04}}, "structure": {"cell": {"a": 6.835, "b": 7.569, "c": 8.793, "alpha": 71.24, "beta": 82.72, "gamma": 80.39}, "sites": [["Cs", "2i", 0.2424, 0.1806, 0.0956], ["Ca", "2i", 0.3097, 0.1871, 0.6], ["O", "2i", 0.1075, 0.4019, 0.7208], ["N", "2i", 0.0408, 0.8172, 0.4472], ["N", "2i", 0.1852, 0.8664, 0.4661], ["N", "2i", 0.2297, 0.6192, 0.893], ["N", "2i", 0.2559, 0.7743, 0.8705], ["N", "2i", 0.2799, 0.9313, 0.8504], ["N", "2i", 0.3077, 0.436, 0.3387], ["N", "2i", 0.3326, 0.9187, 0.4826], ["N", "2i", 0.3905, 0.5704, 0.2908], ["N", "2i", 0.4709, 0.7044, 0.2421], ["H", "2i", 0.026, 0.5419, 0.3113], ["H", "2i", 0.1565, 0.4909, 0.7612]], "relaxed_in": "r²SCAN", "starting_structure": "a measured one from the Crystallography Open Database"}, "ground_state": {"method": "r²SCAN", "program": "our DFT code", "energy_above_hull_meV_per_atom": 206, "magnetic_order": "none"}, "notes_on_the_results": {"notes": ["Charges from +3 to −3 were calculated, in a supercell of 84 atoms whose images lie 10.4 Å apart. There, at one mean-value k-point, away from Γ, VASP relaxed 15 defect structures with PBEsol, and then, with r²SCAN, the best at each charge that the defect held. A relaxation stops, often at its first step in the second functional, once it is predicted to gain under 4 meV more in the first or 8 meV in the second, and that gain is counted. One that runs out of steps may have up to 50 meV left. The size correction (after Kumagai and Oba) uses a static permittivity of 4.9 to 8.2 by axis. Of three sites it is on the one that is lowest at a charge of +1, by 0.01 and 0.15 eV in PBEsol. Its other charges were started only there, and on another site its levels may differ. Of the nine sites that N has, only three were calculated.", "Aligned by the mean electrostatic potential, HSE06's valence-band top lies 0.48 eV below r²SCAN's, and its conduction-band bottom 0.39 eV above r²SCAN's, whose gap is 4.53 eV with the supercell's settings. Unless it is said below, a deep level stays put while those edges move, so its depth changes by that edge's shift.", "At a charge of +1, one N atom nearby moves 1.1 Å, to lie between two empty sites, and then has 1 N at 1.12 Å, while one other N atom moves 1.1 Å towards the site. At a charge of 0, with one unpaired electron and 89% of the atoms' spin on two N, one N atom nearby moves 1.0 Å, to lie between two empty sites, and then has 1 N at 1.18 Å, while one other N atom moves 0.9 Å towards the site. At a charge of −1, with two unpaired electrons and 81% of the atoms' spin on two N, its nearest N (at first 1.16 Å away) moves about 0.4 Å inwards. At a charge of −2, with one unpaired electron and 68% of the atoms' spin on two N, its nearest N (at first 1.16 Å away) moves about 0.4 Å inwards.", "By these energies the crystal can't form from H₂, N₂ and O₂ at 1000 K and 1 bar (−0.71 eV for H, −1.03 eV for N and −1.10 eV for O), so, of the growths that its competing phases allow, the one that needs the least of those gases is taken, whether or not it is the best. These energies put the crystal 198 meV per atom above its competing phases of other formulas, so it is taken as level with them, which narrows the chemical potentials' range or fixes them.", "At a charge of 0 the defect can capture a hole from the valence-band top, which frees 3.49 eV. The atoms then move, by 6.3 amu^½ Å in mass-weighted distance, and give 1.48 eV to phonons, so the emission peaks at 2.01 eV. Of that relaxation, 0.42 eV is the correction for the cell's size, mostly for the ions' polarisation beyond it. The motion and its forces are only those within the cell. By the forces that set off that motion, the phonons' mean energy is 131 meV, and so the Huang–Rhys factor is 11. That makes the band 1.04 eV wide at half its height in the cold, and 1.04 eV at 300 K. The two states' parabolas cross 0.68 eV up, which is the classical barrier to capture without light. Any error in HSE06's gap passes into these energies. Stiff modes rule the phonons' mean energy, and far softer ones the atoms' motion, so that Huang–Rhys factor can't be trusted. The hole is taken from its band's edge, though by this method it first traps itself in this crystal, by 0.83 eV, which would lower the zero-phonon line by as much. In our tests in GaN, this method's emission peaks were 0.15 to 0.9 eV too low.", "That near the conduction-band bottom, and at so high a charge, (−1/−2) may not lie in the gap at all, given the error of the correction for the cell's size.", "With the Fermi level less than 2.92 eV above the valence-band top, or less than 0.31 eV below the conduction-band bottom, its energy is below zero, so it would form until it had pushed the Fermi level back. No growth is in equilibrium with so unstable a crystal. Its own atoms' chemical potentials are on average 0.20 eV higher than those that are used, and one element's may be many times that, which would shift the formation energies, but not the levels.", "At a charge of −3, where it isn't stable, the last carriers may be the band's own, which only so small a cell holds near the defect. The size correction reaches 2.3 eV, so the energy at a charge of −3 is less sure. The level (−1/−2) lies inside r²SCAN's own conduction band, and would leave the gap if it moved with that edge to HSE06's. By this method, the last electron at a charge of −1 and −2 is bound hardly more deeply, if at all, than one that traps itself in the perfect crystal, which gains at least 1.43 eV with its self-interaction avoided. So it may belong or pass to the host, and those charges may not be stable. Each charge's spin was chosen at a k-point that splits degenerate levels, and in PBEsol unless another came close there, so a higher one may be the true one. Only the nearest neighbours are listed, so longer bonds may be left out. HSE06 often makes so wide a gap too narrow, by a few tenths of an eV or, in the widest, by over 2 eV, so levels may lie further from one edge or both than is given, and one just inside the true gap may be missed. The edges' error also passes into the formation energies of charged states, and of those with a shallow or localised carrier."]}, "run_times": {"this_property": ["Our DFT code, r²SCAN single point (28 atoms, 24 k-points): 19 s on 4 vCPUs (AMD EPYC).", "Our DFT code, HSE06 single point with band energies (28 atoms, 18 k-points, bands at 2 k-points): 2.5 min on 16 vCPUs (AMD EPYC).", "Our DFT code, r²SCAN single point with band energies (28 atoms, 48 k-points, bands at 4 k-points): 9 s on 16 vCPUs (AMD EPYC).", "Our DFT code, r²SCAN DFPT Γ-point phonons, permittivity and Born charges with their ground state (28 atoms, 24 k-points, further k-points of its own for the field's response): 71 s on 16 vCPUs (AMD EPYC).", "pydefect, finite-size charge corrections, 18 runs: 2 to 3 s each on 4 vCPUs (AMD EPYC), summing to 44 s.", "Its runs, timed or not, include those on the perfect crystal, and any on an element, but not those behind its hull of competing phases."]}}